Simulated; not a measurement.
{"pair": "Y–Nb", "atomic_numbers": [39, 41], "series": ["Short-range repulsion between Y and another atom", "Short-range repulsion between Nb and another atom"], "about": "The energy of two neutral atoms as they're pushed together, over that of the separate atoms in the same method. It sets how an ion scatters and slows in plasma etching, sputtering and implantation. Each value is that of the lowest electronic state found with the nuclei at rest. A real collision can be too fast to stay in that state, and can eject electrons, and in a solid the neighbours change the last few eV.", "method": "All-electron calculations in PySCF, spin-unrestricted, with scalar relativity (spin-free X2C), Gaussian nuclei, density fitting and no spin–orbit coupling. The basis is Dyall's uncontracted all-electron triple-zeta one, to which we added even-tempered diffuse functions, and d and f functions in its gaps. It has no counterpoise correction. Of the functionals, r²SCAN is the main one, and only ωB97M-V has a term for dispersion.", "search": "At each distance r²SCAN searched the spins and the numbers of filled σ, π, δ and φ orbitals, in the like double-zeta basis, with real orbitals and the symmetry C2v. It moved one electron at a time, tried the neighbouring distances' configurations and orbitals, and tried opposite spins on the two atoms. The other methods ranked up to twelve of its configurations within 2 eV of its lowest, in that basis. Its own lowest few and each of theirs were then run in the triple-zeta basis, where each method gives its lowest. They all start from r²SCAN's orbitals, so they can miss a state that it puts higher or lacks, as where Hartree–Fock would part the two spins further, or slide into another of the same symmetry. No solution's stability was tested, so one may be a saddle point, and too high. For each free atom, up to eight within 2 eV were run in every method. A d-block atom was also run from every high-spin filling of its s and d orbitals, and of their hybrids. Under about 100 eV, Hartree–Fock then made a like search of its own for the pair, and gives the lower of its two results. MP2 and CCSD(T) weren't run on that search's states.", "correlated_methods": "CCSD(T) is unrestricted MP2 in the triple-zeta basis, plus the difference between CCSD(T) and MP2 in the double-zeta one, without its highest empty orbitals. For the pair it's the lowest over the configurations that are lowest in r²SCAN, ωB97M-V or MP2. A run with an amplitude over 0.6 has broken down, and isn't counted, for the pair or for an atom. CCSD(T) also needs the same Hartree–Fock determinant in both bases. So under 100 eV it isn't given where a jump in the difference between their MP2 correlation energies suggests otherwise, as at about 0.2% of points. MP2 and CCSD(T) correlate the outer 24 of the 80 electrons, and are given only at distances where a gap still lies between those and the rest. In MP2 tests of four heavy pairs that freeze shallow shells, that raised the repulsion by up to 4% at 20 to 110 eV, and by up to 16% at a few eV.", "formulas": "ZBL, Kr–C and Molière aren't calculations of this pair. They're the general screened Coulomb formulas that simulators of sputtering and implantation use, with the last two on Firsov's screening length, as in SDTrimSP's manual (Mutzke et al., report IPP 2019-02).", "numerical_checks": "A sample of 89 pairs was searched again, about twice as widely. Atoms with open d shells are the hardest to search, and there is one such atom in 39 of those pairs, and two in 14. Of the sample's 1845 distances, the second search was over 0.05 eV lower at 5 (at worst by 0.08 eV, for Mg–La at 2.2 Å, or 4% of its energy of 2.11 eV), and the first at 4 (at worst by 0.12 eV, for Br–Zr at 2 Å, or 7.1% of its energy of -1.67 eV). At 24 test geometries of 12 pairs, a much finer grid, exact integrals on the same density, and dropping fewer nearly dependent functions each moved r²SCAN's repulsion by at most 0.004 eV, and at most 0.7%.", "lab_check": "This sort of pair hasn't been checked against measurements, which we have only for pairs of noble gases. Pairs of noble gases missed our check against 26 curves of 14 pairs, which were fitted to the scattering of fast beams between 1954 and 1974, and mostly come from one review (Leonas, Sov. Phys. Usp. 15, 266 (1973)). At the middles of those curves, from 0.4 to 78 eV, r²SCAN's closest approach is off by a mean 5.4% (the mark was 5%, the signed mean is +3.7% and the worst 13%), CCSD(T)'s by 5.4% and the ZBL formula's by 9.7%. In its changes between pairs, of a mean 0.61 Å, r²SCAN is off by 21% (the mark was a third), with the right sign in 219 of the 222 over 0.1 Å.", "doubts": ["Some of these results are doubtful; see the notes after them."], "free_atoms_in_r²SCAN": {"Y": {"spin": 1, "highest_filled_level_eV": -3.2}, "Nb": {"spin": 5, "highest_filled_level_eV": -3.62}}, "energies_eV": [{"distance_Å": 0.3, "r²SCAN": 9821.2, "LDA": 9796.0, "PBE0": 9815.3, "ωB97M-V": 9821.1, "Hartree–Fock": 9836.7, "MP2": 9831.0, "CCSD(T)": 9832.5, "ZBL": 9962.6, "Kr–C": 9583.8, "Molière": 10119.2}, {"distance_Å": 0.35, "r²SCAN": 6590.3, "LDA": 6569.9, "PBE0": 6585.8, "ωB97M-V": 6590.5, "Hartree–Fock": 6602.8, "ZBL": 6686.3, "Kr–C": 6433.6, "Molière": 7099.2}, {"distance_Å": 0.4, "r²SCAN": 4666.7, "LDA": 4649.9, "PBE0": 4663.4, "ωB97M-V": 4667.3, "Hartree–Fock": 4678.7, "ZBL": 4643.8, "Kr–C": 4458.4, "Molière": 5137.5}, {"distance_Å": 0.45, "r²SCAN": 3343.0, "LDA": 3329.6, "PBE0": 3340.6, "ωB97M-V": 3343.0, "Hartree–Fock": 3353.8, "MP2": 3346.7, "CCSD(T)": 3348.6, "ZBL": 3314.9, "Kr–C": 3169.8, "Molière": 3801.2}, {"distance_Å": 0.5, "r²SCAN": 2385.0, "LDA": 2374.2, "PBE0": 2383.0, "ωB97M-V": 2384.8, "Hartree–Fock": 2392.6, "MP2": 2386.1, "CCSD(T)": 2387.7, "ZBL": 2419.8, "Kr–C": 2302.1, "Molière": 2858.7}, {"distance_Å": 0.6, "r²SCAN": 1312.3, "LDA": 1304.3, "PBE0": 1311.3, "ωB97M-V": 1312.3, "Hartree–Fock": 1319.0, "MP2": 1312.8, "CCSD(T)": 1314.3, "ZBL": 1358.5, "Kr–C": 1278.1, "Molière": 1673.5}, {"distance_Å": 0.7, "r²SCAN": 787.2, "LDA": 780.8, "PBE0": 786.6, "ωB97M-V": 787.4, "Hartree–Fock": 794.0, "MP2": 787.9, "CCSD(T)": 789.4, "ZBL": 803.8, "Kr–C": 747.9, "Molière": 1011.3}, {"distance_Å": 0.8, "r²SCAN": 492.3, "LDA": 486.7, "PBE0": 491.8, "ωB97M-V": 492.4, "Hartree–Fock": 499.3, "MP2": 492.9, "CCSD(T)": 494.6, "ZBL": 494.5, "Kr–C": 455.0, "Molière": 624.6}, {"distance_Å": 0.9, "r²SCAN": 310.6, "LDA": 305.6, "PBE0": 310.1, "ωB97M-V": 310.8, "Hartree–Fock": 317.9, "MP2": 310.6, "CCSD(T)": 312.5, "ZBL": 313.6, "Kr–C": 284.9, "Molière": 392.1}, {"distance_Å": 1.0, "r²SCAN": 197.0, "LDA": 192.7, "PBE0": 196.7, "ωB97M-V": 197.6, "Hartree–Fock": 204.6, "MP2": 196.6, "CCSD(T)": 198.8, "ZBL": 204.0, "Kr–C": 182.3, "Molière": 249.2}, {"distance_Å": 1.1, "r²SCAN": 124.7, "LDA": 121.0, "PBE0": 124.4, "ωB97M-V": 125.3, "Hartree–Fock": 131.8, "MP2": 124.1, "CCSD(T)": 126.1, "ZBL": 135.6, "Kr–C": 118.6, "Molière": 160.1}, {"distance_Å": 1.2, "r²SCAN": 79.45, "LDA": 76.27, "PBE0": 79.24, "ωB97M-V": 79.97, "Hartree–Fock": 85.92, "MP2": 78.57, "CCSD(T)": 80.51, "ZBL": 91.87, "Kr–C": 78.09, "Molière": 103.6}, {"distance_Å": 1.3, "r²SCAN": 50.32, "LDA": 47.35, "PBE0": 50.02, "ωB97M-V": 50.45, "Hartree–Fock": 56.25, "MP2": 49.36, "CCSD(T)": 51.13, "ZBL": 63.36, "Kr–C": 51.94, "Molière": 67.57}, {"distance_Å": 1.4, "r²SCAN": 30.98, "LDA": 28.23, "PBE0": 30.72, "ωB97M-V": 31.13, "Hartree–Fock": 36.74, "MP2": 29.8, "CCSD(T)": 31.61, "ZBL": 44.41, "Kr–C": 34.81, "Molière": 44.32}, {"distance_Å": 1.5, "r²SCAN": 18.42, "LDA": 15.83, "PBE0": 18.2, "ωB97M-V": 18.58, "Hartree–Fock": 23.98, "MP2": 17.07, "CCSD(T)": 18.86, "ZBL": 31.58, "Kr–C": 23.49, "Molière": 29.22}, {"distance_Å": 1.6, "r²SCAN": 10.29, "LDA": 7.846, "PBE0": 10.11, "ωB97M-V": 10.46, "Hartree–Fock": 15.65, "MP2": 8.872, "CCSD(T)": 10.57, "ZBL": 22.77, "Kr–C": 15.93, "Molière": 19.35}, {"distance_Å": 1.8, "r²SCAN": 2.03, "LDA": -0.16, "PBE0": 1.966, "ωB97M-V": 2.241, "Hartree–Fock": 6.902, "MP2": 0.755, "CCSD(T)": 2.099, "ZBL": 12.25, "Kr–C": 7.421, "Molière": 8.583}, {"distance_Å": 2.0, "r²SCAN": -0.758, "LDA": -2.691, "PBE0": -0.786, "ωB97M-V": -0.412, "Hartree–Fock": 3.262, "MP2": -1.769, "CCSD(T)": -0.912, "ZBL": 6.861, "Kr–C": 3.504, "Molière": 3.854}, {"distance_Å": 2.2, "r²SCAN": -1.753, "LDA": -3.445, "PBE0": -1.679, "ωB97M-V": -1.291, "Hartree–Fock": 1.397, "MP2": -1.547, "CCSD(T)": -1.812, "ZBL": 3.962, "Kr–C": 1.672, "Molière": 1.748}], "closest_approach": {"about": "The turning point of a head-on collision with that energy in the centre-of-mass frame, by interpolating each method's energies.", "values": [{"energy_eV": 1, "distance_Å": {"r²SCAN": 1.853, "LDA": 1.752, "PBE0": 1.849, "ωB97M-V": 1.868, "MP2": 1.789, "CCSD(T)": 1.851, "ZBL": 2.739, "Kr–C": 2.34, "Molière": 2.343}, "formulas'_errors_in_%_of_r²SCAN's_distance": {"ZBL": 47.8, "Kr–C": 26.3, "Molière": 26.4}, "of_the_methods_but_Hartree–Fock": {"spread_in_%_of_r²SCAN's_distance": 6.3, "against_ZBL": "all stop the atoms closer together"}}, {"energy_eV": 3, "distance_Å": {"r²SCAN": 1.761, "LDA": 1.694, "PBE0": 1.758, "ωB97M-V": 1.768, "Hartree–Fock": 2.021, "MP2": 1.718, "CCSD(T)": 1.765, "ZBL": 2.305, "Kr–C": 2.042, "Molière": 2.063}, "formulas'_errors_in_%_of_r²SCAN's_distance": {"ZBL": 30.9, "Kr–C": 15.9, "Molière": 17.1}, "of_the_methods_but_Hartree–Fock": {"spread_in_%_of_r²SCAN's_distance": 4.2, "against_ZBL": "all stop the atoms closer together"}}, {"energy_eV": 10, "distance_Å": {"r²SCAN": 1.605, "LDA": 1.568, "PBE0": 1.602, "ωB97M-V": 1.607, "Hartree–Fock": 1.707, "MP2": 1.583, "CCSD(T)": 1.609, "ZBL": 1.869, "Kr–C": 1.721, "Molière": 1.762}, "formulas'_errors_in_%_of_r²SCAN's_distance": {"ZBL": 16.5, "Kr–C": 7.3, "Molière": 9.8}, "of_the_methods_but_Hartree–Fock": {"spread_in_%_of_r²SCAN's_distance": 2.5, "against_ZBL": "all stop the atoms closer together"}}, {"energy_eV": 30, "distance_Å": {"r²SCAN": 1.406, "LDA": 1.389, "PBE0": 1.405, "ωB97M-V": 1.407, "Hartree–Fock": 1.448, "MP2": 1.399, "CCSD(T)": 1.411, "ZBL": 1.515, "Kr–C": 1.438, "Molière": 1.494}, "formulas'_errors_in_%_of_r²SCAN's_distance": {"ZBL": 7.8, "Kr–C": 2.2, "Molière": 6.2}, "of_the_methods_but_Hartree–Fock": {"spread_in_%_of_r²SCAN's_distance": 1.6, "against_ZBL": "all stop the atoms closer together"}}, {"energy_eV": 100, "distance_Å": {"r²SCAN": 1.149, "LDA": 1.141, "PBE0": 1.148, "ωB97M-V": 1.15, "Hartree–Fock": 1.164, "MP2": 1.147, "CCSD(T)": 1.152, "ZBL": 1.178, "Kr–C": 1.14, "Molière": 1.208}, "formulas'_errors_in_%_of_r²SCAN's_distance": {"ZBL": 2.5, "Kr–C": -0.7, "Molière": 5.2}, "of_the_methods_but_Hartree–Fock": {"spread_in_%_of_r²SCAN's_distance": 0.9, "against_ZBL": "all stop the atoms closer together"}}, {"energy_eV": 300, "distance_Å": {"r²SCAN": 0.908, "LDA": 0.904, "PBE0": 0.907, "ωB97M-V": 0.908, "Hartree–Fock": 0.913, "MP2": 0.908, "CCSD(T)": 0.909, "ZBL": 0.91, "Kr–C": 0.889, "Molière": 0.959}, "formulas'_errors_in_%_of_r²SCAN's_distance": {"ZBL": 0.3, "Kr–C": -2.1, "Molière": 5.6}, "of_the_methods_but_Hartree–Fock": {"spread_in_%_of_r²SCAN's_distance": 0.5, "against_ZBL": "all stop the atoms closer together"}}, {"energy_eV": 1000, "distance_Å": {"r²SCAN": 0.652, "LDA": 0.65, "PBE0": 0.652, "ωB97M-V": 0.652, "Hartree–Fock": 0.653, "MP2": 0.652, "CCSD(T)": 0.652, "ZBL": 0.657, "Kr–C": 0.645, "Molière": 0.702}, "formulas'_errors_in_%_of_r²SCAN's_distance": {"ZBL": 0.9, "Kr–C": -1.1, "Molière": 7.8}, "of_the_methods_but_Hartree–Fock": {"spread_in_%_of_r²SCAN's_distance": 0.3, "against_ZBL": "all stop the atoms closer together"}}, {"energy_eV": 3000, "distance_Å": {"r²SCAN": 0.4659, "LDA": 0.4653, "PBE0": 0.4658, "ωB97M-V": 0.4659, "Hartree–Fock": 0.4664, "MP2": 0.4662, "CCSD(T)": 0.4663, "ZBL": 0.4655, "Kr–C": 0.4584, "Molière": 0.4914}, "formulas'_errors_in_%_of_r²SCAN's_distance": {"ZBL": -0.1, "Kr–C": -1.6, "Molière": 5.5}, "of_the_methods_but_Hartree–Fock": {"spread_in_%_of_r²SCAN's_distance": 0.2, "against_ZBL": "they disagree on the sign"}}]}, "momentum_transfer_cross_section": {"about": "The classical scattering integral of 1 − cos θ over the impact area, at that energy in the centre-of-mass frame, by our own quadrature. A calculated curve counts only where it's positive, so the pair's attraction is left out. The nuclear stopping is the energy that the moving atom loses to one at rest, integrated over the impact area, and so is that area times half its loss in a head-on collision. It's for the elements' mean masses, and leaves out electronic stopping.", "values": [{"energy_eV": 100, "area_Å²": {"r²SCAN": 4.76, "LDA": 4.7, "PBE0": 4.75, "ωB97M-V": 4.76, "MP2": 4.75, "CCSD(T)": 4.79, "ZBL": 5.07, "Kr–C": 4.71, "Molière": 5.21}, "formulas'_errors_in_%_of_r²SCAN's_area": {"ZBL": 6.5, "Kr–C": -1.0, "Molière": 9.5}, "nuclear_stopping": {"Y on Nb": {"energy_in_the_laboratory_eV": 196, "eV_Å²": {"r²SCAN": 466.0, "ZBL": 496.0}}, "Nb on Y": {"energy_in_the_laboratory_eV": 204, "eV_Å²": {"r²SCAN": 486.0, "ZBL": 518.0}}}}, {"energy_eV": 300, "area_Å²": {"r²SCAN": 3.07, "LDA": 3.05, "PBE0": 3.07, "ωB97M-V": 3.07, "MP2": 3.07, "CCSD(T)": 3.08, "ZBL": 3.1, "Kr–C": 2.95, "Molière": 3.38}, "formulas'_errors_in_%_of_r²SCAN's_area": {"ZBL": 0.8, "Kr–C": -4.0, "Molière": 10.2}, "nuclear_stopping": {"Y on Nb": {"energy_in_the_laboratory_eV": 587, "eV_Å²": {"r²SCAN": 901.0, "ZBL": 909.0}}, "Nb on Y": {"energy_in_the_laboratory_eV": 613, "eV_Å²": {"r²SCAN": 942.0, "ZBL": 950.0}}}}, {"energy_eV": 1000, "area_Å²": {"r²SCAN": 1.68, "LDA": 1.67, "PBE0": 1.67, "ωB97M-V": 1.68, "MP2": 1.68, "CCSD(T)": 1.68, "ZBL": 1.68, "Kr–C": 1.61, "Molière": 1.91}, "formulas'_errors_in_%_of_r²SCAN's_area": {"ZBL": 0.1, "Kr–C": -3.9, "Molière": 13.8}, "nuclear_stopping": {"Y on Nb": {"energy_in_the_laboratory_eV": 1957, "eV_Å²": {"r²SCAN": 1640.0, "ZBL": 1640.0}}, "Nb on Y": {"energy_in_the_laboratory_eV": 2045, "eV_Å²": {"r²SCAN": 1710.0, "ZBL": 1710.0}}}}, {"energy_eV": 3000, "area_Å²": {"r²SCAN": 0.868, "LDA": 0.865, "PBE0": 0.867, "ωB97M-V": 0.868, "MP2": 0.868, "CCSD(T)": 0.868, "ZBL": 0.877, "Kr–C": 0.848, "Molière": 0.996}, "formulas'_errors_in_%_of_r²SCAN's_area": {"ZBL": 1.1, "Kr–C": -2.2, "Molière": 14.8}, "nuclear_stopping": {"Y on Nb": {"energy_in_the_laboratory_eV": 5871, "eV_Å²": {"r²SCAN": 2550.0, "ZBL": 2570.0}}, "Nb on Y": {"energy_in_the_laboratory_eV": 6135, "eV_Å²": {"r²SCAN": 2660.0, "ZBL": 2690.0}}}}]}, "electronic_states": {"about": "In r²SCAN. The screening is the energy as a share of the bare nuclei's repulsion. The spin is the excess of electrons with one spin over those with the other, or 2S. Where S² is well over S(S + 1), the determinant mixes several spin states, and its spin needn't be the true ground state's. Other methods' spins are given where their lowest configuration's differs. A dipole is positive if the second atom's end is. The next configuration's energy is over the lowest's, and is given only where one that was run lies within 1 eV. It has to differ in its numbers of σ, π, δ or φ electrons, or of doubly filled orbitals.", "values": [{"distance_Å": 0.3, "screening": 0.128, "electrons": "30 σ, 36 π, 12 δ, 2 φ", "spin": 0, "S²": 1.0, "highest_filled_level_eV": -4.04, "dipole_D": -0.94, "spin_in_other_methods": {"LDA": 2, "PBE0": 2, "ωB97M-V": 2, "Hartree–Fock": 2, "MP2": 2, "CCSD(T)": 2}, "next_configuration_eV": 0.83, "starts_tried": 16}, {"distance_Å": 0.35, "screening": 0.1, "electrons": "30 σ, 36 π, 12 δ, 2 φ", "spin": 0, "S²": 1.0, "highest_filled_level_eV": -0.53, "dipole_D": -1.09, "spin_in_other_methods": {"LDA": 2, "PBE0": 2, "ωB97M-V": 2, "Hartree–Fock": 2}, "next_configuration_eV": 0.68, "starts_tried": 19}, {"distance_Å": 0.4, "screening": 0.0811, "electrons": "31 σ, 36 π, 12 δ, 1 φ", "spin": 2, "S²": 2.0, "highest_filled_level_eV": -1.31, "dipole_D": 1.66, "spin_in_other_methods": {"LDA": 0}, "next_configuration_eV": 0.36, "starts_tried": 12}, {"distance_Å": 0.45, "screening": 0.0653, "electrons": "32 σ, 36 π, 12 δ", "spin": 0, "S²": 0.0, "highest_filled_level_eV": -5.44, "dipole_D": -0.43, "starts_tried": 7}, {"distance_Å": 0.5, "screening": 0.0518, "electrons": "32 σ, 36 π, 12 δ", "spin": 0, "S²": 0.0, "highest_filled_level_eV": -5.98, "dipole_D": -0.45, "starts_tried": 6}, {"distance_Å": 0.6, "screening": 0.0342, "electrons": "32 σ, 36 π, 12 δ", "spin": 0, "S²": 0.0, "highest_filled_level_eV": -5.89, "dipole_D": -0.44, "starts_tried": 5}, {"distance_Å": 0.7, "screening": 0.0239, "electrons": "32 σ, 36 π, 12 δ", "spin": 0, "S²": 0.0, "highest_filled_level_eV": -5.86, "dipole_D": -0.56, "starts_tried": 8}, {"distance_Å": 0.8, "screening": 0.0171, "electrons": "32 σ, 36 π, 12 δ", "spin": 0, "S²": 0.0, "highest_filled_level_eV": -5.42, "dipole_D": -0.38, "starts_tried": 9}, {"distance_Å": 0.9, "screening": 0.0121, "electrons": "32 σ, 36 π, 12 δ", "spin": 0, "S²": 0.0, "highest_filled_level_eV": -5.71, "dipole_D": 0.03, "starts_tried": 9}, {"distance_Å": 1.0, "screening": 0.00856, "electrons": "33 σ, 35 π, 12 δ", "spin": 2, "S²": 2.01, "highest_filled_level_eV": -4.83, "dipole_D": -0.08, "next_configuration_eV": 0.41, "starts_tried": 16}, {"distance_Å": 1.1, "screening": 0.00596, "electrons": "34 σ, 34 π, 12 δ", "spin": 2, "S²": 2.01, "highest_filled_level_eV": -5.28, "dipole_D": -0.02, "starts_tried": 16}, {"distance_Å": 1.2, "screening": 0.00414, "electrons": "34 σ, 34 π, 12 δ", "spin": 2, "S²": 2.0, "highest_filled_level_eV": -3.96, "dipole_D": 0.01, "next_configuration_eV": 0.14, "starts_tried": 19}, {"distance_Å": 1.3, "screening": 0.00284, "electrons": "34 σ, 36 π, 10 δ", "spin": 0, "S²": 1.01, "highest_filled_level_eV": -4.17, "dipole_D": 0.03, "spin_in_other_methods": {"LDA": 2, "PBE0": 2, "ωB97M-V": 2, "Hartree–Fock": 2, "MP2": 2, "CCSD(T)": 2}, "next_configuration_eV": 0.0, "starts_tried": 19}, {"distance_Å": 1.4, "screening": 0.00188, "electrons": "34 σ, 36 π, 10 δ", "spin": 0, "S²": 1.01, "highest_filled_level_eV": -3.86, "dipole_D": -0.23, "spin_in_other_methods": {"LDA": 2, "PBE0": 2, "ωB97M-V": 2, "Hartree–Fock": 2, "MP2": 2, "CCSD(T)": 2}, "next_configuration_eV": 0.49, "starts_tried": 19}, {"distance_Å": 1.5, "screening": 0.0012, "electrons": "34 σ, 36 π, 10 δ", "spin": 0, "S²": 1.01, "highest_filled_level_eV": -3.64, "dipole_D": -0.55, "spin_in_other_methods": {"LDA": 2, "PBE0": 2, "ωB97M-V": 2, "Hartree–Fock": 2, "MP2": 2, "CCSD(T)": 2}, "next_configuration_eV": 0.58, "starts_tried": 19}, {"distance_Å": 1.6, "screening": 0.000715, "electrons": "34 σ, 36 π, 10 δ", "spin": 0, "S²": 1.01, "highest_filled_level_eV": -3.26, "dipole_D": -0.91, "spin_in_other_methods": {"LDA": 2, "PBE0": 2, "ωB97M-V": 2, "Hartree–Fock": 2, "MP2": 2, "CCSD(T)": 2}, "next_configuration_eV": 0.56, "starts_tried": 17}, {"distance_Å": 1.8, "screening": 0.000159, "electrons": "34 σ, 36 π, 10 δ", "spin": 0, "S²": 1.01, "highest_filled_level_eV": -2.84, "dipole_D": -1.64, "spin_in_other_methods": {"LDA": 2, "PBE0": 2, "ωB97M-V": 2, "Hartree–Fock": 2, "CCSD(T)": 2}, "next_configuration_eV": 0.54, "starts_tried": 20}, {"distance_Å": 2.0, "screening": -6.58e-05, "electrons": "35 σ, 36 π, 9 δ", "spin": 2, "S²": 2.05, "highest_filled_level_eV": -3.44, "dipole_D": -2.04, "spin_in_other_methods": {"Hartree–Fock": 4}, "next_configuration_eV": 0.17, "starts_tried": 23}, {"distance_Å": 2.2, "screening": -0.000167, "electrons": "35 σ, 36 π, 9 δ", "spin": 2, "S²": 2.17, "highest_filled_level_eV": -3.71, "dipole_D": -1.98, "spin_in_other_methods": {"Hartree–Fock": 6}, "next_configuration_eV": 0.15, "starts_tried": 27}]}, "convergence_with_the_basis": [{"distance_Å": 0.45, "r²SCAN_eV": {"double_zeta": 3358.1, "triple_zeta": 3343.0, "quadruple_zeta": 3339.1}, "triple_over_quadruple_in_%": 0.1}, {"distance_Å": 0.9, "r²SCAN_eV": {"double_zeta": 311.2, "triple_zeta": 310.6, "quadruple_zeta": 309.2}, "triple_over_quadruple_in_%": 0.4}, {"distance_Å": 1.4, "r²SCAN_eV": {"double_zeta": 31.12, "triple_zeta": 30.98, "quadruple_zeta": 30.75}, "triple_over_quadruple_in_%": 0.8}, {"distance_Å": 1.8, "r²SCAN_eV": {"double_zeta": 2.14, "triple_zeta": 2.03, "quadruple_zeta": 1.979}, "triple_over_quadruple_in_%": 2.6}], "against_VASP": {"about": "How close VASP's PAW files can come. These are other runs than those above: r²SCAN without spin and with Fermi smearing of 0.3 eV, for the pair and its atoms, so that both codes treat spin and occupations alike. The values are free energies. VASP had its PBE-made files, a cubic box of 11 Å and the stated cutoff. Its error is against PySCF with all electrons, and includes those of its frozen cores, its overlapping spheres, its cutoff and its box, and that of PySCF's basis. The box's reached 3.5% in tests with Cs, at 3 eV. VASP's error is given as a percentage only where the all-electron repulsion is over 3 eV. A null is a run that didn't converge or finish, as VASP's may not where its spheres overlap far.", "values": [{"distance_Å": 1.0, "all_electrons_eV": 195.0, "VASP_eV": {"Y_sv and Nb_pv at 400 eV": 191.9, "Y_sv and Nb_sv at 400 eV": 83.94, "Y_sv_GW and Nb_sv_GW at 900 eV": 196.4}, "error_in_%": {"Y_sv and Nb_pv at 400 eV": -1.6, "Y_sv and Nb_sv at 400 eV": -56.9, "Y_sv_GW and Nb_sv_GW at 900 eV": 0.7}}, {"distance_Å": 1.1, "all_electrons_eV": 122.9, "VASP_eV": {"Y_sv and Nb_pv at 400 eV": 130.6, "Y_sv and Nb_sv at 400 eV": 58.24, "Y_sv_GW and Nb_sv_GW at 900 eV": 125.1}, "error_in_%": {"Y_sv and Nb_pv at 400 eV": 6.3, "Y_sv and Nb_sv at 400 eV": -52.6, "Y_sv_GW and Nb_sv_GW at 900 eV": 1.8}}, {"distance_Å": 1.2, "all_electrons_eV": 77.38, "VASP_eV": {"Y_sv and Nb_pv at 400 eV": 89.86, "Y_sv and Nb_sv at 400 eV": 66.71, "Y_sv_GW and Nb_sv_GW at 900 eV": 78.62}, "error_in_%": {"Y_sv and Nb_pv at 400 eV": 16.1, "Y_sv and Nb_sv at 400 eV": -13.8, "Y_sv_GW and Nb_sv_GW at 900 eV": 1.6}}, {"distance_Å": 1.3, "all_electrons_eV": 48.17, "VASP_eV": {"Y_sv and Nb_pv at 400 eV": 60.55, "Y_sv and Nb_sv at 400 eV": 55.4, "Y_sv_GW and Nb_sv_GW at 900 eV": 48.6}, "error_in_%": {"Y_sv and Nb_pv at 400 eV": 25.7, "Y_sv and Nb_sv at 400 eV": 15.0, "Y_sv_GW and Nb_sv_GW at 900 eV": 0.9}}, {"distance_Å": 1.4, "all_electrons_eV": 29.11, "VASP_eV": {"Y_sv and Nb_pv at 400 eV": 38.78, "Y_sv and Nb_sv at 400 eV": 34.53, "Y_sv_GW and Nb_sv_GW at 900 eV": 29.14}, "error_in_%": {"Y_sv and Nb_pv at 400 eV": 33.2, "Y_sv and Nb_sv at 400 eV": 18.6, "Y_sv_GW and Nb_sv_GW at 900 eV": 0.1}}, {"distance_Å": 1.5, "all_electrons_eV": 16.62, "VASP_eV": {"Y_sv and Nb_pv at 400 eV": 22.94, "Y_sv and Nb_sv at 400 eV": 19.34, "Y_sv_GW and Nb_sv_GW at 900 eV": 16.5}, "error_in_%": {"Y_sv and Nb_pv at 400 eV": 38.0, "Y_sv and Nb_sv at 400 eV": 16.3, "Y_sv_GW and Nb_sv_GW at 900 eV": -0.7}}, {"distance_Å": 1.6, "all_electrons_eV": 8.494, "VASP_eV": {"Y_sv and Nb_pv at 400 eV": 12.06, "Y_sv and Nb_sv at 400 eV": 9.505, "Y_sv_GW and Nb_sv_GW at 900 eV": 8.344}, "error_in_%": {"Y_sv and Nb_pv at 400 eV": 42.0, "Y_sv and Nb_sv at 400 eV": 11.9, "Y_sv_GW and Nb_sv_GW at 900 eV": -1.8}}, {"distance_Å": 1.8, "all_electrons_eV": 0.106, "VASP_eV": {"Y_sv and Nb_pv at 400 eV": 0.972, "Y_sv and Nb_sv at 400 eV": 0.127, "Y_sv_GW and Nb_sv_GW at 900 eV": 0.015}}, {"distance_Å": 2.0, "all_electrons_eV": -2.811, "VASP_eV": {"Y_sv and Nb_pv at 400 eV": -2.563, "Y_sv and Nb_sv at 400 eV": -2.821, "Y_sv_GW and Nb_sv_GW at 900 eV": -2.87}}, {"distance_Å": 2.2, "all_electrons_eV": -3.582, "VASP_eV": {"Y_sv and Nb_pv at 400 eV": -3.465, "Y_sv and Nb_sv at 400 eV": -3.588, "Y_sv_GW and Nb_sv_GW at 900 eV": -3.624}}]}, "notes_on_the_results": {"doubts": ["At 1.8, 2.2 Å a coupled-cluster amplitude is over 0.25, so one determinant describes the pair poorly, and MP2 and CCSD(T) are less sure there.", "At 1.6 Å MP2 is over 1.5 eV and over 10% from CCSD(T), so its second order isn't enough there.", "At 0.35 Å the outermost electron's level is bound by under 1 eV, if at all, so the basis may hold it too tightly."]}, "run_times": ["a free atom's levels in PySCF, in r²SCAN and then Hartree–Fock, to choose its frozen core, 2 runs (1 atoms): 4 to 13 s each on 16 vCPUs (AMD EPYC).", "all-electron runs of a free atom in PySCF: a search of its configurations in r²SCAN, and then LDA, PBE0, ωB97M-V, Hartree–Fock, MP2 and CCSD(T), 2 runs (1 atoms): 101 to 170 s each on 16 vCPUs (AMD EPYC).", "all-electron runs of the pair at each distance in PySCF: a search of its configurations in r²SCAN, and then LDA, PBE0, ωB97M-V, Hartree–Fock, MP2 and CCSD(T) (2 atoms): 8,163 s on 32 vCPUs (AMD EPYC).", "a search of the pair's configurations, in all-electron Hartree–Fock in PySCF (2 atoms): 3,879 s on 16 vCPUs (AMD EPYC).", "all-electron runs of a free atom in PySCF, from each high-spin filling of its s and d orbitals: r²SCAN, LDA, PBE0, ωB97M-V, Hartree–Fock, MP2 and CCSD(T), 2 runs (1 atoms): 120 to 182 s each on 16 vCPUs (AMD EPYC).", "all-electron r²SCAN single points without spin in PySCF, of the pair and its atoms (2 atoms): 176 s on 16 vCPUs (AMD EPYC)."]}